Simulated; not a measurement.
{"formula": "Li4RaP2", "space_group": "R-3m", "property": "spin–orbit splittings at the band edges", "method": {"name": "r²SCAN with spin–orbit coupling", "program": "dft", "known_error": "In our tests on 11 semiconductors with no atom heavier than tellurium, r²SCAN's split-off energies were typically 5% under the measured ones (in Carrier and Wei, arXiv:cond-mat/0403409), while its gaps are usually too narrow, and its spin splittings have had only one test against measurement (Sakano et al., arXiv:1205.3005)."}, "notes": ["The bands, and so the gap, were made self-consistent with spin–orbit coupling, with no atom moved.", "The crystal has an inversion, which with time reversal keeps every level twofold, so no band's spins are split.", "Coordinates of k are in the reciprocal axes of the conventional cell.", "The remaining notes are on the crystal's structure and ground state.", "Nearly all the compounds of Ra from which the hull is built are copies of like elements' compounds, so a missing competing phase is likelier than usual."], "values": {"r²SCAN_gap_without_the_coupling_eV": 1.03, "r²SCAN_gap_with_the_coupling_eV": 1.02, "valence_top_at": "Γ", "conduction_bottom_at": "zone-boundary point k = (0, 0.5, 1)", "valence_spin_splitting_meV": 0, "valence_spin_splitting_coefficient_α_eV_Å": 0, "conduction_spin_splitting_meV": 0, "conduction_spin_splitting_coefficient_α_eV_Å": 0}, "structure": {"cell": {"a": 4.391, "c": 25.132}, "sites": [["Li", "6c", 0, 0, 0.1389], ["Li", "6c", 0, 0, 0.4367], ["Ra", "3a", 0, 0, 0], ["P", "6c", 0, 0, 0.2399]], "relaxed_in": "r²SCAN", "starting_structure": "a guess, made by putting other elements into another crystal's structure, with its cell estimated from like compounds, by learned potentials and a fit to DFT's volumes"}, "ground_state": {"method": "r²SCAN", "program": "dft", "energy_above_hull_meV_per_atom": 0, "magnetic_order": "none"}, "notes_on_the_results": {"notes": ["Without the coupling, neither edge is a threefold level that lies clear of the other bands, so no split-off energy is given.", "The remaining notes are on the crystal's structure and ground state.", "At its size, the gap in r²SCAN is typically 20 to 40% too narrow, by our tests, and can be under half the real one."]}, "run_times": {"this_property": ["r²SCAN+SOC single point with band energies (7 atoms, 81 k-points, with a search for the band edges over many further k-points): 26 s on 16 vCPUs (AMD EPYC)."]}}